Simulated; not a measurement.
{"fragment": "cyclo[CH(Si)CHCHCHCH]", "formula": "SiC5H5", "face": "NiSi(111)", "about": "Part of a network of reactions for the thermal atomic layer deposition of NiSi on itself. The slab was cut from the crystal at rev-vdW-DF2's lattice (a = 5.156, b = 3.364, c = 5.600 Å), and is 8.2 Å thick, with its lowest 57% of atoms held and Ni and Si outermost. In rev-vdW-DF2 it had the lowest surface energy, by only 1 to 3%, of 39 endings of 9 low-index faces that aren't polar, each in its smallest cell, at chemical potentials midway between those of the film's equilibria with its two neighbouring solids. In rev-vdW-DF2's tests of this slab with Cl, CO and an adatom, a finer k-mesh than the energies' moved an energy of adsorption by up to 0.01 eV (0.8%), a wider cell (where the site was the same) by 0.009 eV (0.7%), and more held layers by 0.03 eV (2.3%), where the percentages are of those energies' mean size.", "method": "Plane-wave PAW DFT. rev-vdW-DF2 made the structures and vibrations, from starts that learned potentials proposed, and r²SCAN+rVV10, optB88-vdW and RPBE are single points on those structures. optB88-vdW is close kin to rev-vdW-DF2, so their agreement shows little, and RPBE has no dispersion, so it binds large fragments too weakly. A star marks what is adsorbed. Each fragment is alone in its cell on a clean face, where a film that grows is crowded and rough. Energies are electronic, with no zero-point energy unless they say so. The slab is Ni42Si48, with its lowest 51 atoms held, in a cell of 1.16 nm² by 25 Å, with a dipole correction. Its k-mesh is 2×2 shifted for structures and 3×3 shifted for energies, which are extrapolated from a Gaussian smearing of 0.2 eV. Each energy had a search for lower electronic states. rev-vdW-DF2's also tested for a magnet, and the other methods have spin only where it found one. Free molecules and solids were relaxed in rev-vdW-DF2 too, in cells and meshes of their own, and each method has one cutoff for them and the slab. Atoms count as bonded within 1.22 times the sum of their covalent radii plus 0.1 Å, and hollows of different stacking aren't told apart. Wavenumbers are with the slab held still, so by the reduced mass the stretch of a bond to one of its atoms is too low, by up to about half where that atom is much the lighter.", "search": "The learned potential PET-MAD relaxed 112 starts, which were made by docking it at random sites. It then tried 96 changes to the lowest. Another learned potential relaxed 144 more starts. DFT relaxed 5 of the proposed structures.", "known_errors": ["Against 9 binding energies of H, O and small molecules on Ru, Rh and Ir, derived from measurements, the mean absolute error was 0.33 eV (29% of the mean size) in rev-vdW-DF2, 0.49 (43%) in r²SCAN+rVV10, 0.33 (29%) in optB88-vdW and 0.29 (25%) in RPBE. In rev-vdW-DF2, all of them were too strong. RPBE's error is mostly that of NH₃ and two alkanes, which it binds too weakly or not at all. In rev-vdW-DF2, 7 differences between them of over 0.2 eV (0.61 on average) were 25% off, and 100% had the right sign. So rev-vdW-DF2 missed our pass mark (0.2 eV and 25%, with differences under 50% off and 85% right in sign). Trends between faces are barely tested. No measured case had a halogen, a precursor or a large ligand, or was on Mo or a compound.", "A random 75 early fragments were searched again, about three times as hard and from another seed. In rev-vdW-DF2 that found a state over 0.1 eV lower (3% of a mean formation energy) in 6 of them, by at most 0.8 eV. The larger ones among them had had about 50 to 65 starts on PET-MAD, where later ones have 112."], "first_starts_that_became_something_else_on_PET-MAD": {"[CH]1[CH]2[CH]3[CH]4[CH]1[Si]234*": 7, "[CH]1[CH][CH]2[Si][CH]2[CH]1*": 7, "(Cp)* + Si*": 7, "[CH]12[CH]3[CH]4[CH]5[CH]1[Si]2345*": 6, "others": 1}, "formation_energy_eV": {"reaction": "SiH4(g) + 5 CH4(g) → cyclo[CH(Si)CHCHCHCH]* + 9.5 H2(g)", "rev-vdW-DF2": 4.17, "r²SCAN+rVV10": 4.66, "optB88-vdW": 4.32, "RPBE": 5.99, "range": "1.82 eV, 38% of their mean size (0.49 eV without RPBE)", "signs": "agree"}, "in_rev-vdW-DF2": {"bonded": "Si to 2 Ni and 3 Si; C to 1 Si (×2)", "bonds_to_the_slab_Å": {"Si1–Si(s)": [2.39, 2.42, 2.5], "Si1–Ni(s)": [2.48, 2.62], "C4–Si(s)": [1.94], "C6–Si(s)": [1.99]}, "own_bonds_Å": {"Si1–C2": 2.01, "C2–C4": 1.56, "C4–C6": 1.56, "C6–C8": 1.49, "C2–C10": 1.49, "C8–C10": 1.35}, "bader_charge_e": -1.01, "bader_charges_e": {"Si1": 0.57, "C2": -0.51, "C4": -0.6, "C6": -0.53, "C8": -0.04, "C10": -0.04}, "work_function_eV": {"clean": 4.92, "with_it": 4.41}, "d_band_centre_of_the_bonded_atoms_when_clean_eV": -2.1, "largest_move_of_a_slab_atom_Å": 0.33, "poses_and_their_eV_above_it_on_the_structures_mesh": [["Si to 2 Ni and 3 Si; C to 1 Si (×2)", 0.0], ["Si to 3 Ni and 3 Si; C to 1 Si (×2)", 0.08], ["Si to 3 Ni and 3 Si; C to 1 Si (×2)", 0.2], ["Si to 2 Ni and 3 Si; C to 1 Ni; C to 1 Si", 0.29], ["Si to 3 Ni and 3 Si; C to 1 Si", 0.55]], "structure_Å": "Si1 0.00 0.00 0.67; C2 0.46 1.35 2.08; H3 0.88 0.71 2.88; C4 1.52 2.39 1.58; H5 2.40 2.34 2.24; C6 0.85 3.79 1.69; H7 1.50 4.53 2.20; C8 -0.43 3.52 2.40; H9 -1.12 4.32 2.69; C10 -0.65 2.21 2.59; H11 -1.54 1.79 3.07; Ni(s) 1.23 0.58 -1.41; Si(s) -0.83 1.67 -0.82; Si(s) -1.11 -2.07 -0.16; Ni(s) -2.47 -0.13 -0.20; Si(s) 2.07 -1.08 0.06; Si(s) 2.31 2.20 -0.18; Si(s) 0.48 4.53 -0.11"}, "run_times": ["a search for a fragment's poses with the learned potential PET-MAD (101 atoms): 1,038 s on 16 vCPUs (AMD EPYC).", "relaxations with a learned potential, and not DFT (101 atoms): 18 s on one shared H100.", "rev-vdW-DF2 relaxation of a slab, 6 runs (90 to 101 atoms): 40 to 172 s each on 16 vCPUs (AMD EPYC).", "rev-vdW-DF2 single point on a slab, with a search for lower electronic states, 4 runs (90 to 101 atoms): 27 to 389 s each on 16 vCPUs (AMD EPYC).", "r²SCAN+rVV10 single point on a slab, with a search for lower electronic states, 2 runs (90 to 101 atoms): 126 to 214 s each on 16 vCPUs (AMD EPYC).", "optB88-vdW single point on a slab, with a search for lower electronic states, 2 runs (90 to 101 atoms): 44 to 72 s each on 16 vCPUs (AMD EPYC).", "RPBE single point on a slab, with a search for lower electronic states, 2 runs (90 to 101 atoms): 29 to 54 s each on 16 vCPUs (AMD EPYC).", "rev-vdW-DF2 force constants of an adsorbate by finite differences in the DFT code, 2 runs (101 atoms): 678 to 776 s each on 16 vCPUs (AMD EPYC)."]}